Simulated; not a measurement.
{"formula": "NpPuBr5", "space_group": "P2_1/m", "property": "relaxed structure and formation energy", "method": {"name": "r²SCAN+rVV10", "program": "dft", "known_error": "On compounds of Pa to Cm in our tests, with or without rVV10, it missed over 50 measured formation enthalpies by 0.07 to 0.08 eV per atom and 147 volumes by 2.2% on average."}, "notes": ["A learned potential took the relaxation's first steps, and DFT finished it. No distortion of lower symmetry was looked for, except any that an order of spins or orbitals brings, so the crystal may be unstable against one.", "The values with spin–orbit coupling rest on a further run, with no atom moved and the spins started along c. All the others leave it out. With Pa to Cm we haven't tested the coupling's effect on the formation energy against measurement, and it can differ much between functionals and between programs.", "The hull is built from a list of measured and predicted phases of these elements, in the same method. Most of those were relaxed by a learned potential and then loosely by DFT, which in a few left the potential's cell as it was.", "In our tests the cohesive energies of Th to Cm missed by up to 1 eV per atom.", "The density takes Pu's mass number as 244.", "A label such as Br1 counts that element's sites, in the structure's order.", "Our list of phases has no other structure of this formula, so none was compared.", "A partly filled 5f shell has several states in r²SCAN, and a calculation can end in one that is up to 0.1 eV per atom above the lowest, with another gap and another ranking of the magnetic orders.", "The moments on neptunium and plutonium are the spins alone, without the orbital moment, which opposes the spin and is usually as large or larger. The real moments on neptunium and plutonium, and their order, may be quite different, or they may vanish. With five 5f electrons plutonium's real moment is about 1 μB at most, and with six it is zero, so a larger spin here doesn't mean a larger real moment.", "Neptunium and plutonium have no stable isotopes, so this crystal is radioactive.", "Its two gaps alone don't show whether spin–orbit coupling has inverted the bands.", "r²SCAN+rVV10 can choose the wrong magnetic order, or give one to a crystal that really has none."], "caution": "Some of these results are doubtful; see the notes after them.", "values": {"formation_energy_eV_per_atom": -1.896, "energy_above_hull_meV_per_atom": 4, "cohesive_energy_eV_per_atom": 4.19, "band_gap_eV": 0.16, "gap_is_direct": true, "least_direct_gap_eV": 0.16, "density_g_per_cm3": 6.77, "volume_Å3_per_atom": 30.86, "magnetic_order": "ferromagnetic", "kind_of_order_is_decided_in_this_method": false, "net_moment_μB_per_formula_unit": 10.0, "formation_energy_with_spin_orbit_eV_per_atom": -1.828, "band_gap_with_spin_orbit_eV": 0.17, "dimensions_of_bonding": 3, "is_polar": false, "nearest_neighbours_Å": {"Np–Br": 2.93, "Pu–Br": 2.99}, "neighbours": {"Np": "7 Br at 2.93 to 3.09 Å", "Pu": "8 Br (7 at 2.99 to 3.08 and 1 at 3.48 Å)", "Br1": "2 Np at 2.93 Å (89° apart) and 1 Pu at 3.48 Å", "Br2 and Br3": "1 Np at 2.96 Å and 2 Pu at 3.03 to 3.05 Å", "Br4": "3 Pu (2 at 2.99 and 1 at 3.08 Å)", "Br5": "3 Np (2 at 3.00 and 1 at 3.09 Å)"}, "lowest_mixture_of_other_formulas": [{"formula": "NpBr3", "space_group": "P6_3/m", "share_of_atoms": 0.508, "formation_energy_eV_per_atom": -1.952, "structure_is_from": "the Materials Project"}, {"formula": "Pu3Br7", "space_group": "P6_3mc", "share_of_atoms": 0.476, "formation_energy_eV_per_atom": -1.907, "structure_is_from": "Alexandria"}, {"formula": "Np", "share_of_atoms": 0.016}], "energy_above_that_mixture_meV_per_atom": 4}, "structure": {"cell": {"a": 7.839, "b": 4.098, "c": 13.45, "beta": 89.16}, "sites": [["Np", "2e", 0.0709, 0.25, 0.1577], ["Pu", "2e", 0.5683, 0.25, 0.6558], ["Br", "2e", 0.1716, 0.25, 0.7748], ["Br", "2e", 0.1476, 0.25, 0.3725], ["Br", "2e", 0.4464, 0.25, 0.1781], ["Br", "2e", 0.6624, 0.25, 0.4326], ["Br", "2e", 0.8064, 0.25, 0.9895]], "relaxed_in": "r²SCAN+rVV10", "before_relaxation": {"source": "a calculated one from the Alexandria database", "space_group": "P2_1/m", "cell": {"a": 8.436, "b": 4.13, "c": 13.858, "beta": 93.56}, "sites": [["Np", "2e", 0.0671, 0.25, 0.1507], ["Pu", "2e", 0.5907, 0.25, 0.6422], ["Br", "2e", 0.1425, 0.25, 0.7873], ["Br", "2e", 0.148, 0.25, 0.3687], ["Br", "2e", 0.4257, 0.25, 0.1943], ["Br", "2e", 0.6479, 0.25, 0.4293], ["Br", "2e", 0.8148, 0.25, 0.9819]]}}, "notes_on_the_results": {"notes": ["Through its 7 Br, Np shares edges with 4 Np and 2 Pu, and corners with 2 Pu. Through its 8 Br, Pu shares faces with 2 Pu, edges with 2 Np and 2 Pu, and corners with 2 Np.", "The crystal's strongest bonds, judged by their lengths, formed layers before its relaxation, and now form a three-dimensional network. A bond that joins them, Pu–Br, has shortened from 4.39 to 3.48 Å.", "The formation energy is relative to α-Np, distorted δ-Pu (not its usual form, antiferromagnetic in r²SCAN+rVV10, unlike the real metal) and solid Br₂.", "The magnetic order is undecided, since the runs disagree on how the lowest states rank.", "The magnetic order is in doubt, since the runs that ranked the orders may have filled the orbitals differently.", "Two rougher runs on one structure, from the same starting spins, ended 38 meV per atom apart, probably in different states of the electrons, so the differences between the crystal's magnetic orders are in doubt.", "The band gap is direct, at a point near k = (0.24, 0, 0.47). Both edges of the gap belong to the majority spin. The conduction bands are as low at the zone-boundary point k = (0, 0, 0.5), to within 0.01 eV. r²SCAN puts the filled 5f levels of neptunium and plutonium too high and the empty ones too low, so the real gap may be much wider than r²SCAN's, as it was by 1.5 to 2 eV in our tests of three dioxides. Here k is in the reciprocal axes of the conventional cell.", "A run with spin–orbit coupling can settle in several states, so it was started both afresh and from the saved density of a run without the coupling. The start from the density gives the values with the coupling, since it ended 13 meV per Np or Pu atom below the fresh start, which had a gap of 0.11 eV. These starts can't rule out a still lower state. Each run that read the density was on the DFT code, and its time includes a repeat of the run that saved it."]}, "run_times": {"relaxation_and_ground_state": ["The learned potential PET-OMat, first guess at the structure, which DFT may not use (14 atoms): 7 s on 4 vCPUs (AMD EPYC).", "r²SCAN+rVV10 single point (14 atoms, 24 k-points, spin-polarised): 18 min on 4 vCPUs (Intel Xeon).", "r²SCAN+rVV10 single point, 33 runs (spin-polarised): from 30 s (14 atoms, 48 k-points, light settings) to 22 min (28 atoms, 36 k-points, light settings) on 16 vCPUs, summing to 2.6 h.", "r²SCAN+rVV10 relaxation, with its SCF unconverged, 2 runs (14 atoms, spin-polarised): 1.7 min (96 k-points) and 2.2 min (100 k-points) on 16 vCPUs (AMD EPYC).", "r²SCAN+rVV10 relaxation, 3 runs (14 atoms, spin-polarised): from 8.6 min (100 k-points, 2 steps) to 47 min (96 k-points, 15 steps) on 32 vCPUs (Intel Xeon), summing to 77 min.", "r²SCAN+rVV10 relaxation, 3 runs (14 atoms, 48 k-points, spin-polarised): from 4.0 min (7 steps) to 12 min (4 steps) on 16 vCPUs, summing to 23 min.", "r²SCAN+rVV10 single point, with its SCF unconverged (14 atoms, 48 k-points, spin-polarised, light settings): 3.8 min on 16 vCPUs (Intel Xeon).", "r²SCAN+rVV10 single point with band energies, 4 runs (14 atoms, spin-polarised): from 99 s (100 k-points, bands at 20 k-points) to 3.0 min (100 k-points, bands at 116 k-points) on 16 vCPUs, summing to 9.4 min.", "r²SCAN+rVV10+SOC single point with band energies, 2 runs (14 atoms, 30 k-points): 15 min (bands at 18 k-points) and 36 min (with a search for the band edges over many further k-points) on 16 vCPUs (Intel Xeon).", "r²SCAN+rVV10+SOC single point with band energies, 2 runs (14 atoms, 30 k-points): 21 min (bands at 18 k-points) and 1.7 h (with a search for the band edges over many further k-points) on 4 vCPUs (Intel Xeon).", "Together these used 117 vCPU-hours."]}}